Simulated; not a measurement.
{"formula": "Y4SiAsS2", "space_group": "P2/m", "property": "Bader charges", "method": {"name": "r²SCAN, with Bader's analysis of the density", "program": "our DFT code", "known_error": "In our tests on over 100 crystals, our DFT code's and VASP's mean charges of an element differed by 0.01 e in the median, and by about 0.3 e at most, in perchlorates, where our DFT code's match a calculation with all the electrons."}, "notes": ["A Bader charge is not an oxidation state: in a salt it's usually smaller, and in an alloy it also counts how the atoms share the space.", "Our own script averages the atoms' charges, and gives any maximum of the density on a bond between two like atoms of a non-metal or metalloid to those atoms.", "Electrons between the atoms, as in an electride, count as an atom's unless the density has a maximum there."], "structure": {"cell": {"a": 6.969, "b": 4.039, "c": 7.003, "beta": 109.53}, "sites": [["Y", "2m", 0.2461, 0, 0.7529], ["Y", "2n", 0.2459, 0.5, 0.2457], ["Si", "1a", 0, 0, 0], ["As", "1f", 0, 0.5, 0.5], ["S", "1e", 0.5, 0.5, 0], ["S", "1g", 0.5, 0, 0.5]], "relaxed_in": "r²SCAN", "starting_structure": "a calculated one from the Alexandria database"}, "values": {"mean_charges_e": {"Y": 1.78, "Si": -2.1, "As": -1.9, "S": -1.56}, "mean_basin_volumes_Å3": {"Y": 15.6, "Si": 32.9, "As": 32.4, "S": 29.0}}, "ground_state": {"method": "r²SCAN", "program": "our DFT code", "energy_above_hull_meV_per_atom": 18, "magnetic_order": "none"}, "run_times": {"this_property": ["Our DFT code, r²SCAN single point with Bader charges (8 atoms, 432 k-points): 9 s on 16 vCPUs (AMD EPYC)."]}}